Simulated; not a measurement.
{"formula": "Ba3SrMg2", "space_group": "P4mm", "property": "magnetic ground state among collinear orders", "method": {"name": "r²SCAN", "program": "dft", "known_error": "On metals with no moment on V to Ni or in an f shell in our tests, it told rightly whether a magnet has a net moment or is an antiferromagnet in 4 of 7, gave moments to 7 of 18 that have no magnetic order, and made weak magnets' moments several times too large. Its competing phases and elements may have used any of our builds. Put on one zero, their energies agreed within 0.13 meV per atom in nine of ten, but about one magnetic run in fifty ended in another state."}, "notes": ["The moments are spins alone, and a site's is that within a sphere whose radius is about 0.4 of its atom's shortest bond.", "A label such as Mg1 counts that element's sites, in the structure's order."], "caution": "Some of these results are doubtful; see the notes after them.", "structure": {"cell": {"a": 4.36, "c": 15.451}, "sites": [["Ba", "1a", 0, 0, 0], ["Ba", "1a", 0, 0, 0.2767], ["Ba", "1b", 0.5, 0.5, 0.5132], ["Sr", "1b", 0.5, 0.5, 0.7831], ["Mg", "1a", 0, 0, 0.6564], ["Mg", "1b", 0.5, 0.5, 0.1385]], "relaxed_in": "r²SCAN", "starting_structure": "a calculated one from the Open Quantum Materials Database"}, "values": {"magnetic_order": "antiferromagnetic", "kind_of_order_is_decided_in_this_method": true, "net_moment_μB_per_formula_unit": 0.0}, "ground_state": {"method": "r²SCAN", "program": "dft", "energy_above_hull_meV_per_atom": 22}, "notes_on_the_results": {"notes": ["By their coarse meshes of k-points, the list's energies can be several meV off.", "Spins are parallel out to 13.79 Å, and opposed in all of the Mg1–Mg1 pairs at 15.45 Å and in none at 15.72 Å. The spins form alternating (001) layers, 15.5 Å apart. Only some starts reach its moments, and DFT often gives such a metal moments that the real one lacks, so this one's may not be real.", "This is the lowest state found from seven collinear starts. The list's distances and energies, per magnetic atom, are from rougher runs with fewer k-points, on the structure relaxed from parallel spins. With the two compared states relaxed and with the full k-points, this state lies 35 meV per magnetic atom below the state without moments. The atoms that count as magnetic here are half of the Mg."]}}